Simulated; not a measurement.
{"formula": "Ag4InF7", "space_group": "P-1", "property": "electric field gradients and quadrupole couplings", "method": {"name": "r²SCAN", "program": "dft", "known_error": "In our tests on 74 crystals, 83 quadrupole couplings of various elements lay typically 10% from the measured ones, and within 25% four times in five, though small ones can be far off."}, "notes": ["The gradients are for atoms at rest. Vzz is the tensor's principal value of largest size. A coupling is the size of eQVzz/h, for the isotope's tabulated quadrupole moment Q (Stone, IAEA, INDC(NDS)-0833, 2021). A site's number counts its element's sites in the structure's order.", "Spin–orbit coupling is left out, which can move the gradients at and beside In. In our tests it moved some heavy elements' by next to nothing, and Bi's in Bi₂Se₃ by over half.", "The remaining notes are on the crystal's structure and ground state.", "r²SCAN puts Cu's and Ag's filled d levels too high, so such a compound's gap is typically 1 to 2 eV too narrow, and can close."], "caution": "Some of these results are doubtful; see the notes after them.", "structure": {"cell": {"a": 4.141, "b": 5.452, "c": 8.52, "alpha": 90.06, "beta": 97.98, "gamma": 114.43}, "sites": [["Ag", "2i", 0.3044, 0.6512, 0.7035], ["Ag", "2i", 0.52, 0.1956, 0.6236], ["In", "1a", 0, 0, 0], ["F", "1d", 0.5, 0, 0], ["F", "2i", -0.0067, 0.8282, 0.2185], ["F", "2i", 0.2355, 0.3676, 0.1292], ["F", "2i", -0.125, 0.702, 0.5402]], "relaxed_in": "r²SCAN", "starting_structure": "a calculated one from the Alexandria database"}, "values": {"sites": {"Ag1": {"Vzz_1e21_V_per_m2": -9.73, "asymmetry": 0.34}, "Ag2": {"Vzz_1e21_V_per_m2": -8.8, "asymmetry": 0.57}, "In": {"Vzz_1e21_V_per_m2": -5.15, "asymmetry": 0.98, "isotope": "115In", "quadrupole_coupling_size_MHz": 96.2, "highest_NQR_line_MHz": 14.7}, "F1": {"Vzz_1e21_V_per_m2": 11.5, "asymmetry": 0.25}, "F2": {"Vzz_1e21_V_per_m2": 7.44, "asymmetry": 0.74}, "F3": {"Vzz_1e21_V_per_m2": 6.88, "asymmetry": 0.99}, "F4": {"Vzz_1e21_V_per_m2": 8.93, "asymmetry": 0.16}}}, "ground_state": {"method": "r²SCAN", "program": "dft", "energy_above_hull_meV_per_atom": 48, "magnetic_order": "none"}, "notes_on_the_results": {"notes": ["By Löwdin's projections, In's p orbital along the axis of Vzz holds 0.35 electrons, and the two across it 0.33 each on average. These counts move charge from anions to cations, so they compare only between sites with like neighbours, and to about 0.03 electron. In our tests an imbalance of under 0.2 electron followed the gradient poorly.", "Where the asymmetry is near 1, Vzz's sign and axis say little.", "The remaining notes are on the crystal's structure and ground state.", "The crystal's relaxation moved far from the starting structure."]}, "run_times": {"this_property": ["r²SCAN single point with electric field gradients (12 atoms, 224 k-points): 8 s on 16 vCPUs (AMD EPYC).", "r²SCAN single point (12 atoms, 224 k-points): 11 s on 16 vCPUs (AMD EPYC).", "Together these used 5.1 vCPU-minutes."]}}